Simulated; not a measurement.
{"material": "amorphous Ga₀.₈Al₀.₂O₁.₅ on 4H-SiC", "family": "amorphous insulators on GaN and silicon carbide", "design": {"channel": "4H-SiC", "host": "Ga", "guest": "Al", "share": 0.2, "nitrogen": 0}, "what": "one cell of amorphous Ga₀.₈Al₀.₂O₁.₅", "formula": "Al10Ga40O75", "method": "Quenched from the melt with the learned potential PET-MAD, which also gave the vibrations, and relaxed with its cell in r²SCAN (our DFT code). The gap with vibrations is from one snapshot, so its difference from the gap at rest is noisy. A gap is at Γ. It passes over one filled level for every 20 anions, and up to as many empty ones that are spread over fewer than ten atoms. The optical permittivity is from r²SCAN in VASP.", "check_against_measurements": {"summary": "Barriers for holes were compared with 18 photoemission values from three groups, mostly of simple oxides on GaN. A change of insulator within one group's values was 0.63 eV off, against 1.03 eV for predicting no change, but among the metal oxides alone it was hardly better than predicting no change. Barriers for electrons failed the same check (1.6 eV off, no better than no change), and oxynitrides, the interface's own dipole and the other properties are unchecked.", "properties": {"barrier for holes": {"bar": "missed, with an error in a change of 0.63 eV, where 0.5 was allowed and predicting no change gives 1.03", "least_change_taken_as_resolved": "0.65 eV"}}, "failed": {"barrier for electrons": "an error in a change of 1.63 eV, against a bar of 0.50 and 1.60 for predicting no change"}}, "known_limit": "Against 12 measured cases on GaN and SiC, ten of this method's conduction edges were within about 0.8 eV, as often high as low. MgO's was about 3 eV too low, and that of an oxide of Al and Ti 1.5 eV too high. So a change in the barrier for electrons between insulators was no better than predicting none.", "caveats": ["By our own rule, a cell is partly crystallised if its cations' strongest Bragg peak is over half a perfect crystal's. Glassy ones have 0.15 to 0.4 of it, and some lie between.", "The hybrid's gaps of these glasses can miss those of real films by about 2 eV either way. Silica's is 9.9 eV against a measured 8.9 (Afanas'ev and Stesmans, 2000), and MgO's barriers on GaN are 2.3 eV for holes and 0.1 for electrons, against a measured 1.2 and 2.8 (Supardan and colleagues, 2019)."], "quench_ps": 13.8, "partly_crystallised": false, "density_g_cm3": 4.508, "optical_permittivity_zz": 3.231, "gap_ev": {"r2scan": 2.864, "hse06": 4.027, "dielectric_dependent_pbe0": 5.371, "dielectric_dependent_pbe0_with_vibrations": 5.126}, "cations": {"Al": {"anions_around": 4.4, "median_bond_angstrom": 1.793}, "Ga": {"anions_around": 4.425, "median_bond_angstrom": 1.887}}, "largest_force_left_ev_angstrom": 0.041, "structure_from_learned_potential": {"lattice_angstrom": [[11.624, 0.0, 0.0], [0.0, 11.624, 0.0], [0.0, 0.0, 11.624]], "sites_fractional": [["O", 0.0918, 0.6531, 0.7802], ["O", 0.9538, 0.3223, 0.9401], ["O", 0.2552, 0.8214, 0.8077], ["O", 0.4193, 0.1271, 0.3557], ["Ga", 0.5837, 0.7354, 0.8921], ["O", 0.682, 0.3461, 0.9435], ["Ga", 0.397, 0.3823, 0.6877], ["O", 0.2738, 0.2991, 0.7304], ["Al", 0.9653, 0.3709, 0.5652], ["O", 0.99, 0.3099, 0.1955], ["O", 0.2757, 0.7527, 0.4377], ["O", 0.7381, 0.1216, 0.5605], ["Ga", 0.4615, 0.0581, 0.0201], ["O", 0.136, 0.7232, 0.2454], ["Ga", 0.3558, 0.6188, 0.4968], ["O", 0.3334, 0.5893, 0.8697], ["Ga", 0.1728, 0.5997, 0.9044], ["Al", 0.5533, 0.4061, 0.52], ["Ga", 0.755, 0.8022, 0.0946], ["Al", 0.2127, 0.8652, 0.5122], ["Ga", 0.4862, 0.8787, 0.4899], ["Ga", 0.2771, 0.2554, 0.3431], ["Ga", 0.1557, 0.2663, 0.6112], ["Ga", 0.7147, 0.0764, 0.8612], ["O", 0.8601, 0.9608, 0.4999], ["Ga", 0.603, 0.1666, 0.6245], ["Ga", 0.9768, 0.8575, 0.5292], ["O", 0.7661, 0.4541, 0.2561], ["Al", 0.3083, 0.8382, 0.9502], ["O", 0.9769, 0.5792, 0.2857], ["O", 0.9381, 0.7467, 0.418], ["Ga", 0.8381, 0.8473, 0.8277], ["O", 0.5913, 0.323, 0.3999], ["O", 0.2094, 0.5183, 0.1776], ["Ga", 0.3456, 0.7018, 0.7507], ["O", 0.8505, 0.4935, 0.0576], ["Ga", 0.7427, 0.9634, 0.6043], ["Ga", 0.2196, 0.1017, 0.0497], ["O", 0.8575, 0.5261, 0.8489], ["O", 0.5158, 0.2947, 0.6169], ["O", 0.5981, 0.5835, 0.9404], ["O", 0.714, 0.6472, 0.7079], ["Ga", 0.5744, 0.186, 0.3251], ["Ga", 0.9171, 0.2576, 0.7947], ["O", 0.1115, 0.5879, 0.4654], ["O", 0.726, 0.9467, 0.7642], ["O", 0.9047, 0.4492, 0.4525], ["O", 0.2489, 0.9385, 0.2424], ["O", 0.6261, 0.0536, 0.9922], ["O", 0.8069, 0.9526, 0.0883], ["O", 0.4574, 0.7969, 0.9752], ["Ga", 0.4548, 0.5123, 0.9379], ["Ga", 0.6036, 0.7098, 0.623], ["O", 0.6834, 0.4796, 0.5311], ["O", 0.3276, 0.5341, 0.367], ["O", 0.3337, 0.9456, 0.5477], ["O", 0.168, 0.1483, 0.2933], ["O", 0.4459, 0.8913, 0.3402], ["O", 0.4474, 0.2145, 0.9691], ["Ga", 0.2827, 0.7865, 0.2854], ["O", 0.6901, 0.0714, 0.3031], ["Ga", 0.4385, 0.2789, 0.1202], ["Ga", 0.9661, 0.9414, 0.0607], ["Ga", 0.3655, 0.5091, 0.2128], ["O", 0.6342, 0.8566, 0.5584], ["Ga", 0.8257, 0.5364, 0.6915], ["O", 0.4374, 0.4478, 0.0797], ["O", 0.2768, 0.2173, 0.5106], ["Al", 0.859, 0.5603, 0.1915], ["O", 0.9261, 0.8355, 0.699], ["O", 0.607, 0.1637, 0.7825], ["O", 0.8649, 0.3633, 0.6812], ["O", 0.9773, 0.8679, 0.9151], ["O", 0.476, 0.4055, 0.8226], ["O", 0.1005, 0.9321, 0.4374], ["O", 0.1735, 0.2415, 0.9951], ["Ga", 0.7077, 0.0864, 0.1344], ["O", 0.4331, 0.484, 0.5706], ["Ga", 0.0378, 0.2398, 0.3428], ["Ga", 0.0755, 0.8102, 0.7705], ["Ga", 0.9908, 0.2217, 0.0588], ["Ga", 0.163, 0.5117, 0.3365], ["O", 0.822, 0.1939, 0.105], ["O", 0.7334, 0.7811, 0.9307], ["O", 0.9442, 0.5982, 0.6058], ["Al", 0.9714, 0.479, 0.9502], ["Ga", 0.0922, 0.0018, 0.2952], ["O", 0.2196, 0.7322, 0.0146], ["Al", 0.9601, 0.5945, 0.4472], ["O", 0.0052, 0.8925, 0.2072], ["O", 0.0993, 0.4199, 0.6226], ["Al", 0.3869, 0.0091, 0.2533], ["O", 0.3493, 0.1283, 0.1423], ["O", 0.5023, 0.736, 0.753], ["O", 0.058, 0.0721, 0.0661], ["Al", 0.1518, 0.6453, 0.1196], ["Ga", 0.8214, 0.0968, 0.4059], ["O", 0.8112, 0.2593, 0.3648], ["Ga", 0.7542, 0.4037, 0.4112], ["O", 0.3821, 0.6944, 0.1975], ["O", 0.4835, 0.957, 0.1428], ["Ga", 0.1117, 0.5805, 0.6317], ["O", 0.3111, 0.9905, 0.9715], ["O", 0.9578, 0.0976, 0.3225], ["Ga", 0.7325, 0.491, 0.9461], ["O", 0.5776, 0.2091, 0.1688], ["Ga", 0.8291, 0.3101, 0.2108], ["O", 0.8642, 0.7137, 0.1696], ["O", 0.0702, 0.2225, 0.7494], ["O", 0.2724, 0.6247, 0.6358], ["Ga", 0.3738, 0.0949, 0.5137], ["O", 0.631, 0.7374, 0.1537], ["O", 0.5162, 0.0542, 0.559], ["Ga", 0.4918, 0.7964, 0.1429], ["Al", 0.9837, 0.7503, 0.269], ["O", 0.0504, 0.5941, 0.0206], ["O", 0.4841, 0.7127, 0.5189], ["O", 0.1161, 0.452, 0.8781], ["Ga", 0.1639, 0.3052, 0.852], ["O", 0.3755, 0.3411, 0.253], ["O", 0.8589, 0.1257, 0.8502], ["O", 0.0223, 0.2396, 0.5121], ["O", 0.1532, 0.3579, 0.3645], ["O", 0.1153, 0.8196, 0.6152], ["Ga", 0.56, 0.2813, 0.8787]]}, "structure_after_r2scan": {"lattice_angstrom": [[11.189, 0.04, -0.162], [0.04, 11.846, 0.15], [-0.162, 0.15, 11.84]], "sites_fractional": [["O", 0.1017, 0.6483, 0.7753], ["O", 0.9566, 0.3237, 0.9432], ["O", 0.263, 0.8283, 0.7902], ["O", 0.4248, 0.1037, 0.3599], ["Ga", 0.585, 0.743, 0.9011], ["O", 0.6751, 0.3625, 0.9684], ["Ga", 0.4084, 0.3884, 0.6939], ["O", 0.2879, 0.2922, 0.7278], ["Al", 0.9609, 0.3671, 0.567], ["O", 0.9708, 0.3103, 0.2017], ["O", 0.2795, 0.7548, 0.4333], ["O", 0.7461, 0.1293, 0.5571], ["Ga", 0.4591, 0.0571, 0.0123], ["O", 0.1332, 0.7243, 0.2339], ["Ga", 0.339, 0.6033, 0.4933], ["O", 0.3456, 0.6017, 0.8823], ["Ga", 0.18, 0.5977, 0.9034], ["Al", 0.5247, 0.3997, 0.503], ["Ga", 0.7575, 0.7984, 0.091], ["Al", 0.2147, 0.8648, 0.5063], ["Ga", 0.4694, 0.8353, 0.468], ["Ga", 0.2838, 0.2449, 0.3565], ["Ga", 0.1658, 0.2636, 0.6114], ["Ga", 0.7124, 0.082, 0.8579], ["O", 0.8366, 0.9444, 0.5111], ["Ga", 0.6147, 0.2055, 0.6173], ["Ga", 0.9696, 0.8554, 0.5243], ["O", 0.7665, 0.4641, 0.235], ["Al", 0.3038, 0.8496, 0.9364], ["O", 0.9883, 0.5638, 0.2947], ["O", 0.9441, 0.7422, 0.4131], ["Ga", 0.8505, 0.8735, 0.8394], ["O", 0.5413, 0.2586, 0.4609], ["O", 0.2139, 0.5184, 0.1712], ["Ga", 0.3563, 0.7003, 0.7535], ["O", 0.8685, 0.4983, 0.0531], ["Ga", 0.698, 0.9776, 0.6049], ["Ga", 0.2142, 0.1058, 0.0462], ["O", 0.8686, 0.5273, 0.8497], ["O", 0.5633, 0.3515, 0.6441], ["O", 0.6048, 0.5905, 0.9422], ["O", 0.7012, 0.5965, 0.6726], ["Ga", 0.5911, 0.1856, 0.3368], ["Ga", 0.9233, 0.2554, 0.801], ["O", 0.129, 0.5778, 0.4679], ["O", 0.7248, 0.9571, 0.7631], ["O", 0.8871, 0.4559, 0.4633], ["O", 0.2428, 0.9453, 0.2514], ["O", 0.6252, 0.0537, 0.986], ["O", 0.792, 0.9489, 0.113], ["O", 0.458, 0.816, 0.967], ["Ga", 0.4643, 0.51, 0.9507], ["Ga", 0.605, 0.7048, 0.6234], ["O", 0.6132, 0.4913, 0.433], ["O", 0.3318, 0.5458, 0.3505], ["O", 0.3502, 0.9347, 0.5331], ["O", 0.1646, 0.1532, 0.2985], ["O", 0.4485, 0.8669, 0.3179], ["O", 0.4536, 0.2141, 0.9732], ["Ga", 0.2806, 0.7921, 0.2814], ["O", 0.6896, 0.0587, 0.3133], ["Ga", 0.4374, 0.2677, 0.1218], ["Ga", 0.9551, 0.9576, 0.0808], ["Ga", 0.3665, 0.4788, 0.2178], ["O", 0.615, 0.8505, 0.5553], ["Ga", 0.8435, 0.5313, 0.6972], ["O", 0.4421, 0.4367, 0.0867], ["O", 0.284, 0.1985, 0.5153], ["Al", 0.8779, 0.5575, 0.1847], ["O", 0.9434, 0.8468, 0.7191], ["O", 0.6251, 0.1918, 0.7818], ["O", 0.8665, 0.3634, 0.6857], ["O", 0.9662, 0.8886, 0.9485], ["O", 0.4656, 0.408, 0.8378], ["O", 0.0944, 0.9412, 0.4453], ["O", 0.1918, 0.2449, 0.9884], ["Ga", 0.6944, 0.0767, 0.1423], ["O", 0.3867, 0.4518, 0.55], ["Ga", 0.0364, 0.2467, 0.3434], ["Ga", 0.0964, 0.8005, 0.7509], ["Ga", 0.9689, 0.2247, 0.0656], ["Ga", 0.157, 0.511, 0.3245], ["O", 0.8086, 0.1886, 0.1072], ["O", 0.7403, 0.7886, 0.9292], ["O", 0.9534, 0.6003, 0.6044], ["Al", 0.9878, 0.4761, 0.9515], ["Ga", 0.0899, 0.0125, 0.3045], ["O", 0.208, 0.7494, 0.9922], ["Al", 0.9692, 0.5935, 0.4496], ["O", 0.9978, 0.9051, 0.2252], ["O", 0.1016, 0.4148, 0.6218], ["Al", 0.3895, 0.0068, 0.2504], ["O", 0.3468, 0.1253, 0.1429], ["O", 0.5159, 0.7362, 0.7548], ["O", 0.0518, 0.0862, 0.0821], ["Al", 0.1841, 0.6587, 0.1122], ["Ga", 0.8178, 0.0784, 0.419], ["O", 0.7486, 0.2745, 0.3477], ["Ga", 0.7445, 0.4278, 0.3861], ["O", 0.3535, 0.7149, 0.1675], ["O", 0.4907, 0.9639, 0.1407], ["Ga", 0.1216, 0.5704, 0.6353], ["O", 0.3038, 0.9966, 0.9665], ["O", 0.9478, 0.1088, 0.3365], ["Ga", 0.7419, 0.4976, 0.9471], ["O", 0.5816, 0.2045, 0.1802], ["Ga", 0.8, 0.31, 0.2015], ["O", 0.8723, 0.7095, 0.1704], ["O", 0.0761, 0.2232, 0.7494], ["O", 0.2842, 0.6198, 0.6428], ["Ga", 0.4005, 0.0841, 0.5174], ["O", 0.6244, 0.7337, 0.1373], ["O", 0.5333, 0.0689, 0.6077], ["Ga", 0.485, 0.8046, 0.1382], ["Al", 0.9854, 0.7601, 0.2676], ["O", 0.0716, 0.5883, 0.0194], ["O", 0.4805, 0.6858, 0.5206], ["O", 0.1279, 0.4492, 0.8717], ["Ga", 0.1796, 0.3041, 0.8476], ["O", 0.3852, 0.3249, 0.262], ["O", 0.8651, 0.1282, 0.8655], ["O", 0.0221, 0.2457, 0.5092], ["O", 0.1605, 0.3584, 0.3613], ["O", 0.1153, 0.8, 0.5972], ["Ga", 0.5664, 0.2878, 0.886]]}, "run_times": ["r²SCAN and HSE06 on the channel's crystal in our DFT code (8 atoms): 8 s on 16 vCPUs (Intel Xeon).", "melt, quench and vibrations of the glass with PET-MAD, 6 runs (125 atoms): 2,249 to 2,821 s each on 4 vCPUs (AMD EPYC).", "r²SCAN relaxation of the glass in our DFT code, 6 runs (125 atoms): 115 to 425 s each on 16 vCPUs (AMD EPYC, Intel Xeon).", "levels of the glass in our DFT code, once with HSE06 and twice with dielectric-dependent PBE0, 6 runs (125 atoms): 427 to 849 s each on 16 vCPUs (AMD EPYC, Intel Xeon).", "melt and quench of the insulator on the channel with PET-MAD, 10 runs (295 atoms): 1,095 to 3,168 s each on 16 vCPUs (AMD EPYC, Intel Xeon).", "r²SCAN relaxation of the stack in our DFT code, 10 runs (391 atoms): 249 to 512 s each on 16 vCPUs (Intel Xeon)."]}